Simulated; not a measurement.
{"formula": "Rb3SmCl6", "space_group": "P2_1/c", "property": "effective masses", "method": {"name": "r²SCAN+rVV10 without spin–orbit coupling or phonons, as the bare bands' conductivity masses, averaged over each edge's carriers at 300 K", "program": "Our DFT code and BoltzTraP2 26.3.1"}, "notes": ["A carrier's mass is the harmonic mean over directions.", "The distance to the next band is the least at one k-point, among the states within 0.1 eV of the edge.", "A density-of-states mass gives the effective density of states at 300 K, and can lie under the conductivity mass where a band isn't parabolic.", "Real 4f levels, which are left out, can lie within the gap, and then take the place of a band edge.", "Coordinates of k are in the reciprocal axes of the conventional cell.", "The remaining notes are on the crystal's structure and ground state.", "Sm is calculated as trivalent, with its 4f electrons held in the core, so their moment and levels are left out. Its PAW file is pslibrary's, regenerated with an added f projector that was set by agreement with VASP.", "Sm's empty 4f level may really lie below the conduction band, and narrow the gap.", "The gap in r²SCAN+rVV10 is usually too narrow, unless a real 4f level lies inside it."], "caution": "Some of these results are doubtful; see the notes after them.", "structure": {"cell": {"a": 7.552, "b": 8.245, "c": 12.907, "beta": 122.95}, "sites": [["Rb", "2a", 0, 0, 0], ["Rb", "4e", 0.211, 0.08, 0.7439], ["Sm", "2d", 0.5, 0, 0.5], ["Cl", "4e", 0.1568, 0.1708, 0.4488], ["Cl", "4e", 0.2651, 0.7251, 0.4249], ["Cl", "4e", 0.4019, 0.0582, 0.2694]], "relaxed_in": "r²SCAN+rVV10", "starting_structure": "a calculated one from the Open Quantum Materials Database"}, "values": {"electron_mass_mₑ": 10, "electron_masses_by_direction_mₑ": {"along b": 7.2, "at 12° from the normal to the ab plane": 10, "at 12° from a": 20}, "electron_density_of_states_mass_mₑ": 6.4, "effective_density_of_conduction_states_at_300_K_per_cm3": 4.1e+20, "conduction_bottom_at": "Γ", "distance_to_the_next_conduction_band_eV": 0.0, "hole_mass_mₑ": 12, "hole_masses_by_direction_mₑ": {"at 5° from the normal to the ab plane": 6.1, "along b": 19, "at 5° from a": 26}, "hole_density_of_states_mass_mₑ": 14, "effective_density_of_valence_states_at_300_K_per_cm3": 1.4e+21, "valence_top_at": "zone-boundary point k = (0.5, 0, 0)", "distance_to_the_next_valence_band_eV": 0.0}, "ground_state": {"method": "r²SCAN+rVV10", "program": "our DFT code", "energy_above_hull_meV_per_atom": 33, "magnetic_order_without_4f_moments": "none"}, "notes_on_the_results": {"notes": ["The remaining notes are on the crystal's structure and ground state.", "Another structure of this formula, one from the Materials Project in space group C2/c, lies 17 meV per atom below the crystal."], "on_the_method": {"known_error": "We have no test on bands as narrow as its electrons' and holes', whose masses depend strongly on the functional, and whose real carriers often hop as small polarons."}}, "run_times": {"this_property": ["Our DFT code, r²SCAN+rVV10 single point with band energies, 5 runs (20 atoms, 18 k-points): from 14 s (bands at 32 k-points) to 62 s (bands at 320 k-points) on 16 vCPUs (Intel Xeon), summing to 3.1 min.", "BoltzTraP2, band interpolation and Boltzmann transport (20 atoms, 23 bands, 254 irreducible k-points): 7 s on 4 vCPUs (AMD EPYC).", "Together these used 51 vCPU-minutes."]}}